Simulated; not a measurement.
{"series": "Adatoms on W(110) with Mn in a quarter of its top layer", "what_changes": "the adatom", "about": "These values are gathered from the members' own records, and the series may have further members that aren't given here. A pair of members is compared in the methods that have both. The methods disagree on it if two put it in opposite orders, each by more than any stated margin, and it's otherwise too close to tell if one is within that margin. Signs are counted likewise. A percentage is null where the mean size is within the margin. Agreement between methods doesn't show that they're right.", "quantities": [{"quantity": "barrier for hopping, in the easiest direction, in eV", "methods_and_checks": ["Plane-wave PAW in the DFT code. Sites and paths were searched on a learned potential that was corrected to each member's first method, and were converged in every semilocal one, while any hybrid's values are single points. A barrier for hopping is the highest saddle on the lowest route that was found from the adatom's lowest site to a copy of it, less that site's energy. On flat faces, mostly of metals, r²SCAN+rVV10's barriers have a median error of 26% against 87 measurements, which misses our mark of 20%. No strained, capped, alloyed or partly covered metal was among them."], "members": [{"member": "Cu", "note": "Its own record lists a doubt.", "PBEsol": 0.438, "r²SCAN+rVV10": 0.408, "RPBE": 0.312}, {"member": "Mo", "PBEsol": 1.377, "r²SCAN+rVV10": 0.813, "RPBE": 1.009}, {"member": "Ru", "PBEsol": 0.921, "r²SCAN+rVV10": 1.048, "RPBE": 0.822}, {"member": "W", "PBEsol": 1.61, "r²SCAN+rVV10": 0.947, "RPBE": 1.234}], "agreement": {"margin": 0.02, "all methods": {"on_each_member's_sign": {"agree": 4, "disagree": 0}, "on_each_pair's_order": {"agree": 4, "disagree": 2}}, "r²SCAN+rVV10 against PBEsol": {"on_each_member's_sign": {"agree": 4, "disagree": 0}, "on_each_pair's_order": {"agree": 4, "disagree": 2}, "mean_difference": -0.283, "mean_absolute_difference_as_percent_of_the_mean_size": 31.8, "mean_absolute_difference_in_changes_between_members_as_percent_of_their_mean_size": 73.1}, "RPBE against PBEsol": {"on_each_member's_sign": {"agree": 4, "disagree": 0}, "on_each_pair's_order": {"agree": 6, "disagree": 0}, "mean_difference": -0.242, "mean_absolute_difference_as_percent_of_the_mean_size": 22.3, "mean_absolute_difference_in_changes_between_members_as_percent_of_their_mean_size": 27.0}}}, {"quantity": "adsorption energy, in eV", "methods_and_checks": ["Plane-wave PAW in the DFT code. Sites and paths were searched on a learned potential that was corrected to each member's first method, and were converged in every semilocal one, while any hybrid's values are single points. An adsorption energy is from the clean slab and the free atom, and is negative where the atom binds. Against 26 measured adsorption energies of metal atoms, nearly all on metals, r²SCAN+rVV10's median error is 26% (0.53 eV; always guessing the measured median gives 15%), and it binds too strongly in 21. That misses our mark of 10%."], "members": [{"member": "Cu", "note": "Its own record lists a doubt.", "PBEsol": -3.975, "r²SCAN+rVV10": -3.904, "RPBE": -3.092}, {"member": "Mo", "PBEsol": -6.57, "r²SCAN+rVV10": -5.082, "RPBE": -5.12}, {"member": "Ru", "PBEsol": -7.562, "r²SCAN+rVV10": -6.638, "RPBE": -6.145}, {"member": "W", "PBEsol": -8.058, "r²SCAN+rVV10": -6.707, "RPBE": -6.573}], "agreement": {"margin": 0.02, "all methods": {"on_each_member's_sign": {"agree": 4, "disagree": 0}, "on_each_pair's_order": {"agree": 6, "disagree": 0}}, "r²SCAN+rVV10 against PBEsol": {"on_each_member's_sign": {"agree": 4, "disagree": 0}, "on_each_pair's_order": {"agree": 6, "disagree": 0}, "mean_difference": 0.959, "mean_absolute_difference_as_percent_of_the_mean_size": 14.7, "mean_absolute_difference_in_changes_between_members_as_percent_of_their_mean_size": 35.3}, "RPBE against PBEsol": {"on_each_member's_sign": {"agree": 4, "disagree": 0}, "on_each_pair's_order": {"agree": 6, "disagree": 0}, "mean_difference": 1.31, "mean_absolute_difference_as_percent_of_the_mean_size": 20.0, "mean_absolute_difference_in_changes_between_members_as_percent_of_their_mean_size": 13.9}}}]}